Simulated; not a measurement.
{"formula": "Sr2TaN3", "space_group": "C2/c", "property": "point defect", "of": {"defect": "O on N's site", "site": ["N", "8f", 0.1714, 0.3373, 0.3745]}, "method": {"name": "r²SCAN supercell at one k-point, searched from several starting structures in PBEsol, corrected for its size, and set against HSE06's band edges", "program": "VASP 6.6.1, with our DFT code for the band edges and the permittivity, and pydefect 0.10.1 for the correction", "known_error": "Twenty donors' levels were 0.15 eV from measured ones on average, but the seven deeper than 0.1 eV were 0.4 off and the worst 1.4; formation energies were 0.5 eV off for Schottky and Frenkel pairs, nearly all in halides, and a like calculation of neutral oxygen vacancies was 0.8 eV off."}, "notes": ["The remaining notes are on the crystal's structure and ground state.", "The gap in r²SCAN is typically 20 to 30% too narrow, by our tests."], "caution": "Some of these results are doubtful; see the notes after them.", "structure": {"cell": {"a": 6.014, "b": 11.276, "c": 12.593, "beta": 92.23}, "sites": [["Sr", "8f", 0.2309, 0.116, 0.4234], ["Sr", "8f", 0.2445, 0.2013, 0.8594], ["Ta", "8f", 0.2347, 0.4982, 0.3364], ["N", "4e", 0, 0.5822, 0.25], ["N", "4e", 0, 0.9999, 0.25], ["N", "8f", 0.1714, 0.3373, 0.3745], ["N", "8f", 0.2117, 0.0934, 0.0411]], "relaxed_in": "r²SCAN", "starting_structure": "a measured one from the Crystallography Open Database"}, "values": {"host_band_gap_eV": 3.51, "stable_charges": null, "transition_levels": [{"charges": "+1/0", "above_valence_band_eV": null, "below_conduction_band_eV": null}, {"charges": "0/-1", "above_valence_band_eV": null, "below_conduction_band_eV": null}], "formation_energy_with_fermi_level_at_valence_band_top_eV": {"+1": -1.93, "0": null, "-1": 4.0}, "formation_energy_with_fermi_level_in_mid_gap_eV": null, "growth_for_these_energies": {"favours_the_defect": "most", "chemical_potentials_from_elements_at_0_K_eV": {"O": -4.94, "N": -1.7}, "in_equilibrium_with": ["solid TaN from the Materials Project", "solid SrO from the Materials Project"]}, "unpaired_electrons": {"+1": 0, "0": 1, "-1": 0}}, "ground_state": {"method": "r²SCAN", "program": "our DFT code", "energy_above_hull_meV_per_atom": 0, "magnetic_order": "none"}, "notes_on_the_results": {"notes": ["Charges from +1 to −1 were calculated, in a supercell of 72 atoms whose images lie 10.6 Å apart. There, at one mean-value k-point, away from Γ, VASP relaxed twelve defect structures with PBEsol, and then, with r²SCAN, the best at each charge that the defect held. A relaxation stops, often at its first step in the second functional, once it is predicted to gain under 4 meV more in the first or 8 meV in the second, and that gain is counted. One that runs out of steps may have up to 50 meV left. The size correction (after Kumagai and Oba) uses a static permittivity of 12.4 to 15.8 by axis. Of three sites it is on the one that is lowest at a charge of +1, by 1.02 and 1.06 eV in PBEsol. Its other charges were started only there, and on another site its levels may differ. Of the four sites that N has, only three were calculated.", "Aligned by the mean electrostatic potential, HSE06's valence-band top lies 0.46 eV below r²SCAN's, and its conduction-band bottom 0.17 eV above r²SCAN's, whose gap is 2.88 eV with the supercell's settings. These values leave out spin–orbit coupling, which hardly changes the ground state's gap. Unless it is said below, a deep level stays put while those edges move, so its depth changes by that edge's shift.", "The charges' crossing (+1/−1) lies 2.96 eV above the valence-band top.", "At a charge of +1, it has 1 Ta at 1.93 Å and 1 Sr at 2.58 Å, where N had 1 Ta at 1.92 Å and 1 Sr at 2.59 Å. At a charge of −1, it has 1 Ta at 2.04 Å and 2 Sr at 2.47 to 2.53 Å, where N had 1 Ta at 1.92 Å and 2 Sr at 2.59 to 2.64 Å, and lies 0.3 Å off the site. At a charge of 0 the defect has the localised electron. 36% of its orbital is on one Ta, with 9% on one N and 9% on one Sr nearby. The Ta's 3 bonds to N, of 1.87 to 1.96 Å, lengthen by between 0.00 and 0.06 Å, and its bond to O, of 1.93 Å, lengthens by 0.07 Å.", "The following capture's numbers are only for information, and aren't settled, since the energy of one of its two charges isn't. At a charge of 0 the defect can capture a hole from the valence-band top, which frees 2.68 eV. The atoms then move, by 3.7 amu^½ Å in mass-weighted distance, and give 0.86 eV to phonons, so the emission peaks at 1.82 eV. Of that relaxation, 0.18 eV is the correction for the cell's size, mostly for the ions' polarisation beyond it. The motion and its forces are only those within the cell. By the forces that set off that motion, the phonons' mean energy is 52 meV, and so the Huang–Rhys factor is 17. That makes the band 0.49 eV wide at half its height in the cold, and 0.57 eV at 300 K. The two states' parabolas cross 0.97 eV up, which is the classical barrier to capture without light. Any error in HSE06's gap passes into these energies.", "At a charge of 0 the electron is loosely trapped. In our tests such ones came out up to 1.1 eV deeper than in HSE06, so that charge's energy and levels aren't settled. That charge may be the lowest in mid-gap, so the energy there isn't settled.", "These numbers aren't settled, and are only for information. The charges that came out stable are +1, 0 and −1. With the Fermi level at the valence-band top, the formation energy came out at 0.75 eV at a charge of 0. A localised carrier's energy is from an orbital of the distorted cell without it, and moves with its band edge from r²SCAN to HSE06. Counted from the valence-band top, the runs put the level (+1/0) at 2.68 eV and the level (0/−1) at 3.25 eV. In mid-gap the formation energy came out at −0.17 eV.", "N₂ and O₂ are taken as no richer than at 1000 K and 1 bar, and all else is at 0 K. With the Fermi level less than 1.93 eV above the valence-band top its energy is below zero, so it would form until it had pushed the Fermi level back.", "Only the nearest neighbours are listed, so longer bonds may be left out. HSE06 often makes so wide a gap too narrow, by a few tenths of an eV or, in the widest, by over 2 eV, so levels may lie further from one edge or both than is given, and one just inside the true gap may be missed. The edges' error also passes into the formation energies of charged states, and of those with a shallow or localised carrier.", "The remaining notes are on the crystal's structure and ground state.", "An estimate puts this formula's other structure higher. It rests on a stored DFT result in our DFT code's r²SCAN+rVV10, shifted by a fit to the scale of our DFT code's r²SCAN. Only the shift depends on a structure that a learned potential relaxed."]}, "run_times": {"this_property": ["Our DFT code, r²SCAN single point (24 atoms, 24 k-points): 18 s on 4 vCPUs (AMD EPYC).", "Our DFT code, HSE06 single point with band energies (24 atoms, 24 k-points, bands at 6 k-points): 3.8 min on 16 vCPUs (AMD EPYC).", "Our DFT code, r²SCAN single point with band energies (24 atoms, 50 k-points, bands at 4 k-points): 10 s on 16 vCPUs (AMD EPYC).", "Our DFT code, r²SCAN DFPT Γ-point phonons, permittivity and Born charges with their ground state (24 atoms, 40 k-points, further k-points of its own for the field's response): 67 s on 16 vCPUs (AMD EPYC).", "pydefect, finite-size charge corrections, 14 runs: 2 to 5 s each on 4 vCPUs, summing to 41 s.", "Its runs, timed or not, include those on the perfect crystal, and any on an element, but not those behind its hull of competing phases."]}}